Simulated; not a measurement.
{"formula": "LaIrSn5", "space_group": "P4/mmm", "property": "Mössbauer parameters", "of": {"nucleus": "119Sn"}, "method": {"name": "r²SCAN", "program": "dft", "known_error": "In our tests its isomer shifts missed 27 measured ones by 0.12 mm/s on average, and its splittings were typically a quarter off, and too large for tin(II)."}, "notes": ["The parameters are for atoms at rest. Velocities are for the γ ray of 23.87 keV. The splitting has the sign of eQVzz, for the excited level's tabulated quadrupole moment Q of −132 mb (Stone, IAEA, INDC(NDS)-0833, 2021). A site's number counts its element's sites in the structure's order.", "The isomer shift is against CaSnO₃ or SnO₂, from the density at the nucleus by a straight line that is fitted to the measured shifts of 27 sites. How well it ranks similar crystals hasn't been tested.", "Spin–orbit coupling is left out, which can move the gradients at and beside Ir and Sn. In our tests it moved some heavy elements' by next to nothing, and Bi's in Bi₂Se₃ by over half.", "The remaining notes are on the crystal's structure and ground state.", "r²SCAN puts grey tin, the reference for Sn, about 0.1 eV per atom too far below white tin, the metal (against the real difference in Mehl et al., arXiv:2010.07168). So a metal's formation energy can be about 0.1 eV too high for each Sn atom, as our fit to measured intermetallics also finds, with a wide scatter. That changes its energy above the hull only where elemental Sn is a competing phase."], "structure": {"cell": {"a": 4.709, "c": 7.843}, "sites": [["La", "1a", 0, 0, 0], ["Ir", "1b", 0, 0, 0.5], ["Sn", "1c", 0.5, 0.5, 0], ["Sn", "4i", 0, 0.5, 0.3074]], "relaxed_in": "r²SCAN", "starting_structure": "a calculated one from the Alexandria database"}, "values": {"sites": {"Sn1": {"isomer_shift_mm_per_s": 2.62, "quadrupole_splitting_mm_per_s": -1.6, "Vzz_1e21_V_per_m2": 19.4, "asymmetry": 0, "Vzz_axis": "along c"}, "Sn2": {"isomer_shift_mm_per_s": 2.18, "quadrupole_splitting_mm_per_s": -1.33, "Vzz_1e21_V_per_m2": 16.0, "asymmetry": 0.08, "Vzz_axis": "at right angles to c"}}, "mean_isomer_shift_mm_per_s": 2.27}, "ground_state": {"method": "r²SCAN", "program": "dft", "energy_above_hull_meV_per_atom": 112, "magnetic_order": "none"}, "notes_on_the_results": {"notes": ["By Löwdin's projections, Sn1's valence shell holds 1.54 s and 2.51 p electrons, of which the p orbital along the axis of Vzz holds 0.71 electrons, and the two across it 0.90 each on average; Sn2's valence shell holds 1.46 s and 2.54 p electrons, of which the p orbital along the axis of Vzz holds 0.75 electrons, and the two across it 0.89 each on average. These counts move charge from anions to cations, so they compare only between sites with like neighbours, and to about 0.03 electron. In our tests an imbalance of under 0.2 electron followed the gradient poorly. In a few test crystals an s electron was worth about +3.6 mm/s of shift, and a p electron −0.4."]}, "run_times": {"this_property": ["r²SCAN single point with electric field gradients (7 atoms, 2,268 k-points): 13 s on 16 vCPUs (Intel Xeon).", "r²SCAN single point with electric field gradients (7 atoms, 1,152 k-points): 27 s on 4 vCPUs (Intel Xeon).", "r²SCAN single point (7 atoms, 512 k-points): 18 s on 4 vCPUs (Intel Xeon).", "Together these used 6.5 vCPU-minutes."]}}